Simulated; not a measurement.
{"formula": "NpFe2", "space_group": "Fd-3m", "property": "electric field gradients and quadrupole couplings", "method": {"name": "r²SCAN", "program": "dft", "known_error": "In our tests on 74 crystals, none a known magnet or with a U, 83 quadrupole couplings lay typically 10% from the measured ones, but small ones can be far off, and in four salts with nearly degenerate d orbitals Fe's Mössbauer splittings were mostly 1.6 to 3 times too large."}, "notes": ["The gradients are for atoms at rest. Vzz is the tensor's principal value of largest size.", "Spin–orbit coupling is left out, which can move the gradients at and beside Np. In our tests it moved some heavy elements' by next to nothing, and Bi's in Bi₂Se₃ by over half.", "The gradients are those of the magnetic state, whose order, uneven filling of the orbitals or slight distortion can give a site a gradient or an asymmetry that the structure's symmetry forbids. Where it makes a site's atoms differ, the largest is given.", "The remaining notes are on the crystal's structure and ground state.", "r²SCAN puts the magnetic metals Cr, Fe and Co too low in energy beside many of their compounds, so one that has been made can seem unstable, most of all where that element is among its competing phases.", "A partly filled 5f shell has several states in r²SCAN, and a calculation can end in one that is up to 0.1 eV per atom above the lowest, with another gap and another ranking of the magnetic orders. In our tests, r²SCAN's volumes for metals with moments on uranium, plutonium or americium ran from 6% too small to 15% too large.", "The ground state's moments on neptunium are the spins alone, without the orbital moments that spin–orbit coupling brings. The real moments on neptunium, and their order, may be quite different, and in many such metals they vanish.", "DFT can miss strong correlation in the 5f bands of neptunium, so the real states at the Fermi level may be quite different.", "r²SCAN can give a metal moments that are too large, or that the real one lacks, and can choose the wrong order."], "values": {"sites": {"Np": {"Vzz_1e21_V_per_m2": 0.0}, "Fe": {"Vzz_1e21_V_per_m2": -6.55, "asymmetry": 0.0, "Vzz_axis": "along ⟨111⟩"}}}, "structure": {"origin_choice": 2, "cell": {"a": 7.228}, "sites": [["Np", "8a", 0.125, 0.125, 0.125], ["Fe", "16d", 0.5, 0.5, 0.5]], "relaxed_in": "r²SCAN", "starting_structure": "a calculated one from the Materials Project"}, "ground_state": {"method": "r²SCAN", "program": "dft", "energy_above_hull_meV_per_atom": 16, "magnetic_order": "ferrimagnetic"}, "notes_on_the_results": {"notes": ["Among the atoms of Fe, Vzz lies along 4 different directions.", "By Löwdin's projections, Fe's d orbitals hold 6.71 electrons, and dxy + dx²−y² − (dxz + dyz)/2 − dz² is −0.06, with z along the axis of Vzz. These counts move charge from anions to cations, so they compare only between sites with like neighbours, and to about 0.03 electron. A positive imbalance makes Vzz more positive, but uneven p orbitals, which aren't counted, often outweigh it."]}, "run_times": {"this_property": ["r²SCAN single point with electric field gradients (6 atoms, 16×16×16 k-mesh, spin-polarised): 33 s on 16 vCPUs (AMD EPYC).", "r²SCAN single point with electric field gradients (6 atoms, 2,000 k-points, spin-polarised): 46 s on 4 vCPUs (AMD EPYC).", "r²SCAN single point (6 atoms, 1,024 k-points, spin-polarised): 36 s on 4 vCPUs (AMD EPYC).", "Together these used 14 vCPU-minutes."]}}